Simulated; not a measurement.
{"formula": "Ca3Pb5Br16", "space_group": "Cm", "property": "electric field gradients and quadrupole couplings", "method": {"name": "r²SCAN+rVV10", "program": "dft", "known_error": "In our tests on 74 crystals, 83 quadrupole couplings of various elements lay typically 10% from the measured ones, and within 25% four times in five, though small ones can be far off."}, "notes": ["The gradients are for atoms at rest. Vzz is the tensor's principal value of largest size. A coupling is the size of eQVzz/h, for the isotope's tabulated quadrupole moment Q (Stone, IAEA, INDC(NDS)-0833, 2021). A site's number counts its element's sites in the structure's order.", "Spin–orbit coupling is left out, which can move the gradients at and beside Pb. In our tests it moved some heavy elements' by next to nothing, and Bi's in Bi₂Se₃ by over half.", "We haven't compared a gradient at Pb1, Pb2, Pb3 and Pb4 with measurement, so the known error doesn't cover it.", "The remaining notes are on the crystal's structure and ground state.", "Without spin–orbit coupling, the gap in r²SCAN+rVV10 of a halide of Tl or Pb is typically about 10% too narrow.", "With spin–orbit coupling a gap in r²SCAN+rVV10 is usually too narrow, so it needn't be nearer the real one than the gap without."], "caution": "Some of these results are doubtful; see the notes after them.", "structure": {"cell": {"a": 15.043, "b": 8.574, "c": 13.251, "beta": 90.47}, "sites": [["Ca", "2a", 0, 0, 0], ["Ca", "4b", 0.0832, 0.2508, 0.5029], ["Pb", "2a", 0.3337, 0, 0.4987], ["Pb", "2a", 0.5017, 0, 0.2368], ["Pb", "2a", 0.8361, 0, 0.7327], ["Pb", "4b", 0.2511, 0.2501, 0.0002], ["Br", "2a", 0.0109, 0, 0.6221], ["Br", "2a", 0.1588, 0, 0.8768], ["Br", "2a", 0.1592, 0, 0.3833], ["Br", "2a", 0.3215, 0, 0.1391], ["Br", "2a", 0.5053, 0, 0.6225], ["Br", "2a", 0.6586, 0, 0.3812], ["Br", "2a", 0.6721, 0, 0.8657], ["Br", "2a", 0.8429, 0, 0.1261], ["Br", "4b", 0.0854, 0.2333, 0.1239], ["Br", "4b", 0.241, 0.2369, 0.6274], ["Br", "4b", 0.419, 0.2621, 0.8735], ["Br", "4b", 0.4267, 0.2481, 0.3745]], "relaxed_in": "r²SCAN+rVV10", "starting_structure": "a calculated one from the Alexandria database"}, "values": {"sites": {"Ca1": {"Vzz_1e21_V_per_m2": -0.28, "asymmetry": 0.52, "isotope": "43Ca", "quadrupole_coupling_size_MHz": 0.278, "highest_NQR_line_MHz": 0.058}, "Ca2": {"Vzz_1e21_V_per_m2": 0.56, "asymmetry": 0.75, "isotope": "43Ca", "quadrupole_coupling_size_MHz": 0.551, "highest_NQR_line_MHz": 0.111}, "Pb1": {"Vzz_1e21_V_per_m2": -5.95, "asymmetry": 0.55}, "Pb2": {"Vzz_1e21_V_per_m2": 1.57, "asymmetry": 0.31}, "Pb3": {"Vzz_1e21_V_per_m2": -2.1, "asymmetry": 0.93}, "Pb4": {"Vzz_1e21_V_per_m2": -4.41, "asymmetry": 0.79}, "Br1": {"Vzz_1e21_V_per_m2": -11.8, "asymmetry": 0.89, "Vzz_axis": "at 77° to its shortest bond (to Ca)", "isotope": "79Br", "quadrupole_coupling_size_MHz": 88.1, "highest_NQR_line_MHz": 49.5}, "Br2": {"Vzz_1e21_V_per_m2": -6.54, "asymmetry": 0.24, "Vzz_axis": "at 19° to its shortest bond (to Ca)", "isotope": "79Br", "quadrupole_coupling_size_MHz": 48.8, "highest_NQR_line_MHz": 24.6}, "Br3": {"Vzz_1e21_V_per_m2": 6.15, "asymmetry": 0.78, "Vzz_axis": "towards a neighbouring Pb", "isotope": "79Br", "quadrupole_coupling_size_MHz": 45.9, "highest_NQR_line_MHz": 25.1}, "Br4": {"Vzz_1e21_V_per_m2": -13.6, "asymmetry": 0.91, "Vzz_axis": "at 71° to its shortest bond (to Pb)", "isotope": "79Br", "quadrupole_coupling_size_MHz": 101, "highest_NQR_line_MHz": 57.3}, "Br5": {"Vzz_1e21_V_per_m2": 5.91, "asymmetry": 0.73, "Vzz_axis": "towards a neighbouring Pb", "isotope": "79Br", "quadrupole_coupling_size_MHz": 44.1, "highest_NQR_line_MHz": 23.9}, "Br6": {"Vzz_1e21_V_per_m2": 6.31, "asymmetry": 0.5, "Vzz_axis": "towards a neighbouring Pb", "isotope": "79Br", "quadrupole_coupling_size_MHz": 47.1, "highest_NQR_line_MHz": 24.5}, "Br7": {"Vzz_1e21_V_per_m2": -0.86, "asymmetry": 0.96, "Vzz_axis": "along b", "isotope": "79Br", "quadrupole_coupling_size_MHz": 6.38, "highest_NQR_line_MHz": 3.65}, "Br8": {"Vzz_1e21_V_per_m2": -6.04, "asymmetry": 0.25, "Vzz_axis": "at 16° to its shortest bond (to Ca)", "isotope": "79Br", "quadrupole_coupling_size_MHz": 45.1, "highest_NQR_line_MHz": 22.8}, "Br9": {"Vzz_1e21_V_per_m2": -14.1, "asymmetry": 0.84, "Vzz_axis": "at 75° to its shortest bond (to Ca)", "isotope": "79Br", "quadrupole_coupling_size_MHz": 105, "highest_NQR_line_MHz": 58.3}, "Br10": {"Vzz_1e21_V_per_m2": -13.3, "asymmetry": 0.82, "Vzz_axis": "at 72° to its shortest bond (to Ca)", "isotope": "79Br", "quadrupole_coupling_size_MHz": 99.5, "highest_NQR_line_MHz": 55.0}, "Br11": {"Vzz_1e21_V_per_m2": -6.13, "asymmetry": 0.3, "Vzz_axis": "towards a neighbouring Ca", "isotope": "79Br", "quadrupole_coupling_size_MHz": 45.8, "highest_NQR_line_MHz": 23.2}, "Br12": {"Vzz_1e21_V_per_m2": -6.33, "asymmetry": 0.29, "Vzz_axis": "towards a neighbouring Ca", "isotope": "79Br", "quadrupole_coupling_size_MHz": 47.2, "highest_NQR_line_MHz": 24.0}}}, "ground_state": {"method": "r²SCAN+rVV10", "program": "dft", "energy_above_hull_meV_per_atom": 34, "magnetic_order": "none"}, "notes_on_the_results": {"notes": ["By Löwdin's projections, Br10's p orbital along the axis of Vzz holds 1.91 electrons, and the two across it 1.76 each on average; Br4's p orbital along the axis of Vzz holds 1.91 electrons, and the two across it 1.74 each on average; Br9's p orbital along the axis of Vzz holds 1.91 electrons, and the two across it 1.76 each on average. These counts move charge from anions to cations, so they compare only between sites with like neighbours, and to about 0.03 electron. In our tests an imbalance of under 0.2 electron followed the gradient poorly.", "Where the asymmetry is near 1, Vzz's sign and axis say little."]}, "run_times": {"this_property": ["r²SCAN+rVV10 single point with electric field gradients (24 atoms, 48 k-points): 35 s on 16 vCPUs (Intel Xeon).", "r²SCAN+rVV10 single point (24 atoms, 48 k-points): 19 s on 16 vCPUs (AMD EPYC).", "Together these used 14 vCPU-minutes."]}}